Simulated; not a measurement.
{"formula": "MgCdTe2", "space_group": "P-4m2", "property": "Seebeck coefficient against doping and temperature", "of": {"carriers": "electrons"}, "method": {"name": "Boltzmann equation at a constant relaxation time, on HSE06's bands with spin–orbit coupling, as our own script fitted them to its levels and r²SCAN's", "program": "The DFT code and BoltzTraP2 26.3.1"}, "notes": ["BoltzTraP2 interpolated the bands from 130 k-points that symmetry leaves distinct, and misses further points near the edges by about 1 meV.", "Each mass is that of one parabolic band with as many electrons and the same conductivity or Seebeck coefficient.", "The values without an axis are for grains of all orientations side by side.", "While one sign of carrier conducts, the coefficient depends on how the relaxation time changes with energy, and not on its length. The second set of values has scattering in proportion to the density of states, which in doped crystals missed measurements by more, nearly always falling short, and sometimes had the wrong sign.", "Doping only moves the Fermi level in the static crystal's bands, which is crude at 10²¹ per cm³. Phonon drag and polarons are left out, and whether the crystal can be so doped or so heated isn't calculated.", "The remaining notes are on the crystal's structure and ground state.", "The gap in r²SCAN+rVV10 is typically 20 to 30% too narrow, by our tests.", "With spin–orbit coupling a gap in r²SCAN+rVV10 is usually too narrow, so it needn't be nearer the real one than the gap without."], "caution": "Some of these results are doubtful; see the notes after them.", "structure": {"cell": {"a": 4.589, "c": 6.454}, "sites": [["Mg", "1a", 0, 0, 0], ["Cd", "1c", 0.5, 0.5, 0.5], ["Te", "2g", 0, 0.5, 0.2445]], "relaxed_in": "r²SCAN+rVV10", "starting_structure": "a calculated one from the Materials Project"}, "values": {"net_doping_per_cm3": [1e+18, 1e+19, 1e+20, 1e+21], "seebeck_coefficient_microvolt_per_K": {"300 K": [-255, -95, -25, null], "600 K": [-345, -163, -56, null], "900 K": [-403, -215, -91, null]}, "seebeck_coefficient_with_scattering_by_density_of_states_microvolt_per_K": {"300 K": [-205, -60, -5, null], "600 K": [-290, -114, -7, null], "900 K": [-341, -154, -16, null]}, "seebeck_coefficient_by_axis_microvolt_per_K": {"a": {"300 K": [-255, -95, -26, null], "600 K": [-345, -163, -56, null], "900 K": [-403, -215, -91, null]}, "c": {"300 K": [-255, -94, -25, null], "600 K": [-345, -163, -56, null], "900 K": [-402, -214, -91, null]}}, "conductivity_over_relaxation_time_1e18_per_ohm_m_s": {"300 K": [0.18, 1.7, 12, null], "600 K": [0.16, 1.6, 12, null], "900 K": [0.15, 1.5, 11, null]}, "conductivity_over_relaxation_time_by_axis_1e18_per_ohm_m_s": {"a": {"300 K": [0.18, 1.7, 13, null], "600 K": [0.17, 1.6, 12, null], "900 K": [0.16, 1.5, 12, null]}, "c": {"300 K": [0.16, 1.5, 11, null], "600 K": [0.15, 1.4, 11, null], "900 K": [0.14, 1.4, 10, null]}}, "fermi_level_above_the_conduction_band_bottom_eV": {"300 K": [0.0, 0.1, 0.41, null], "600 K": [-0.07, 0.08, 0.4, null], "900 K": [-0.17, 0.04, 0.38, null]}, "conductivity_mass_in_electron_masses": {"300 K": [0.16, 0.17, 0.23, null], "600 K": [0.17, 0.18, 0.24, null], "900 K": [0.19, 0.19, 0.25, null]}, "seebeck_mass_in_electron_masses": {"300 K": [0.15, 0.16, 0.18, null], "600 K": [0.16, 0.16, 0.2, null], "900 K": [0.16, 0.17, 0.23, null]}, "highest_power_factor_over_relaxation_time_1e10_W_per_m_K2_s": {"300 K": 1.6, "600 K": 5.0, "900 K": 13}, "doping_at_that_power_factor_per_cm3": {"300 K": 5e+18, "600 K": 2e+20, "900 K": 2e+20}, "seebeck_coefficient_at_that_power_factor_microvolt_per_K": {"300 K": -135, "600 K": -55, "900 K": -85}, "with_a_coefficient_of_at_least_100_microvolt_per_K": {"highest_power_factor_over_relaxation_time_1e10_W_per_m_K2_s": {"600 K": 4.2, "900 K": 8.7}, "doping_at_that_power_factor_per_cm3": {"600 K": 2e+19, "900 K": 7e+19}, "seebeck_coefficient_at_that_power_factor_microvolt_per_K": {"600 K": -135, "900 K": -100}}, "gap_of_these_bands_eV": 2.09}, "ground_state": {"method": "r²SCAN+rVV10", "program": "dft", "energy_above_hull_meV_per_atom": 3, "magnetic_order": "none"}, "notes_on_the_results": {"notes": ["The bands are r²SCAN's, corrected by a fit to HSE06's own levels at 58 k-points. Near the edges the fit misses a point that is left out of it by about 1 meV, on average.", "The bands have a gap of 2.09 eV, against a gap of 1.80 eV in r²SCAN with spin–orbit coupling.", "Within 0.3 eV of their bottom, the conduction bands have minima at Γ (one valley).", "A null Seebeck coefficient at one doping is where the Fermi level would lie over 0.5 eV beyond the gap, which wasn't calculated.", "The highest power factor is sought among the dopings of 10¹⁷ to 10²¹ per cm³ that give the coefficient the carriers' own sign, and leave the Fermi level within 0.5 eV of the gap. At 600 and 900 K it is still rising at one of those limits. At 600 and 900 K its coefficient is under 100 μV/K in size, so the carriers' own conduction of heat would leave a poor thermoelectric."], "on_the_method": {"known_error": "In our only tests with gaps over 1 eV in r²SCAN, on three oxides and TiCoSb, whose gaps reach 2.2 eV, it fell short of all 14 measured coefficients, typically by a third."}}, "run_times": {"this_property": ["r²SCAN single point, 2 runs (4 atoms): 6 s (64 k-points) and 6 s (256 k-points) on 4 vCPUs (AMD EPYC).", "r²SCAN single point with band energies, 2 runs (4 atoms, 64 k-points): 6 s (bands at 3 k-points) and 9 s (bands at 66 k-points) on 4 vCPUs (AMD EPYC).", "r²SCAN+SOC single point with band energies, 6 runs (4 atoms, 64 k-points): from 18 s (bands at 10 k-points) to 32 s (bands at 15 k-points) on 4 vCPUs, summing to 2.6 min.", "Gaussian-process model of a hybrid's correction to the bands, 3 runs: 1 to 2 s each on 4 vCPUs (Intel Xeon), summing to 4 s.", "HSE06+SOC single point with band energies, 2 runs (4 atoms, 32 k-points, light settings): 87 s (bands at 20 k-points) and 1.8 min (bands at 28 k-points) on 16 vCPUs (AMD EPYC).", "BoltzTraP2, band interpolation and Boltzmann transport (4 atoms, 12 bands, 130 irreducible k-points): 12 s on 4 vCPUs (Intel Xeon).", "BoltzTraP2, band interpolation and search for valleys (4 atoms, 12 bands, 130 irreducible k-points): 11 s on 4 vCPUs (Intel Xeon).", "Together these used 66 vCPU-minutes."]}}